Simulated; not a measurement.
{"series": "Exchange of hydroxide, oxide or water for Cl⁻, and a proton, to give Sn(IV) with n × chloride, at a net charge of −2", "what_changes": "the number of ligands, n", "about": "These values are gathered from the members' own records, and the series may have further members that aren't given here. A pair of members is compared in the methods that have both. The methods disagree on it if two put it in opposite orders, each by more than any stated margin, and it's otherwise too close to tell if one is within that margin. Signs are counted likewise. A percentage is null where the mean size is within the margin. Agreement between methods doesn't show that they're right.", "quantities": [{"quantity": "log₁₀ K of exchange, with 12 outer waters", "methods_and_checks": ["Single points in def2-TZVPD and SMD water, with any CCSD(T) in a local approximation (DLPNO) and near its basis limit, on B3LYP-D4's structures and vibrations of the lowest forms that a learned potential proposed, at 25 °C. Any CCSD(T) has ωB97M-V's outer waters. All methods share their arrangements, which scatter by about 6 kJ/mol a solute, so small differences between members may be chance. We found too few measured constants of this sort to check it. As a rough guide, this is the check of our binding constants. Against 553 binding constants that were measured, or follow from measured constants, ωB97M-V's values with 12 outer waters were 2.5 powers of ten off on average (50% of their mean size), with a mean error of +1.8."], "members": [{"member": "n = 1", "note": "[Sn(OH)₆]²⁻ + Cl⁻ + H⁺ ⇌ [SnCl(OH)₅]²⁻ + H₂O.", "ωB97M-V": 6.0, "PBE0-D3(BJ)": 5.5, "r²SCAN-D4": 4.6, "CCSD(T)": 7.1}, {"member": "n = 2", "note": "[SnCl(OH)₅]²⁻ + Cl⁻ + H⁺ ⇌ [SnCl₂(OH)₄]²⁻ + H₂O.", "ωB97M-V": 3.3, "PBE0-D3(BJ)": 2.8, "r²SCAN-D4": 1.3, "CCSD(T)": 4.6}, {"member": "n = 3", "note": "[SnCl₂(OH)₄]²⁻ + Cl⁻ + H⁺ ⇌ [SnCl₃(OH)₃]²⁻ + H₂O.", "ωB97M-V": 3.8, "PBE0-D3(BJ)": 3.0, "r²SCAN-D4": 1.9, "CCSD(T)": 5.0}, {"member": "n = 4", "note": "[SnCl₃(OH)₃]²⁻ + Cl⁻ + H⁺ ⇌ [SnCl₄(OH)₂]²⁻ + H₂O.", "ωB97M-V": 1.3, "PBE0-D3(BJ)": 0.5, "r²SCAN-D4": -1.1, "CCSD(T)": 2.6}], "agreement": {"margin": 0.5, "all methods": {"on_each_member's_sign": {"agree": 3, "disagree": 1}, "on_each_pair's_order": {"agree": 5, "disagree": 0, "too_close_to_tell": 1}}, "PBE0-D3(BJ) against ωB97M-V": {"on_each_member's_sign": {"agree": 3, "disagree": 0, "too_close_to_tell": 1}, "on_each_pair's_order": {"agree": 5, "disagree": 0, "too_close_to_tell": 1}, "mean_difference": -0.65, "mean_absolute_difference_as_percent_of_the_mean_size": 18.1, "mean_absolute_difference_in_changes_between_members_as_percent_of_their_mean_size": 8.2}, "r²SCAN-D4 against ωB97M-V": {"on_each_member's_sign": {"agree": 3, "disagree": 1}, "on_each_pair's_order": {"agree": 5, "disagree": 0, "too_close_to_tell": 1}, "mean_difference": -1.93, "mean_absolute_difference_as_percent_of_the_mean_size": 53.5, "mean_absolute_difference_in_changes_between_members_as_percent_of_their_mean_size": 21.2}, "CCSD(T) against ωB97M-V": {"on_each_member's_sign": {"agree": 4, "disagree": 0}, "on_each_pair's_order": {"agree": 5, "disagree": 0, "too_close_to_tell": 1}, "mean_difference": 1.22, "mean_absolute_difference_as_percent_of_the_mean_size": 34.0, "mean_absolute_difference_in_changes_between_members_as_percent_of_their_mean_size": 4.8}}}, {"quantity": "log₁₀ K of exchange, with no outer waters", "methods_and_checks": ["Single points in def2-TZVPD and SMD water, with any CCSD(T) in a local approximation (DLPNO) and near its basis limit, on B3LYP-D4's structures and vibrations of the lowest forms that a learned potential proposed, at 25 °C. Each species' form was chosen by ωB97M-V, allowing for outer waters, and so needn't be its lowest without them, or in another method. We found too few measured constants of this sort to check it. As a rough guide, this is the check of our binding constants. Against 553 binding constants that were measured, or follow from measured constants, ωB97M-V's values with no outer waters were 9.3 powers of ten off on average (185% of their mean size), with a mean error of +9.3."], "members": [{"member": "n = 1", "note": "[Sn(OH)₆]²⁻ + Cl⁻ + H⁺ ⇌ [SnCl(OH)₅]²⁻ + H₂O.", "ωB97M-V": 12.9, "PBE0-D3(BJ)": 16.4, "r²SCAN-D4": 14.9, "LC-ωPBE-D3(BJ)": 15.9, "CCSD(T)": 15.6}, {"member": "n = 2", "note": "[SnCl(OH)₅]²⁻ + Cl⁻ + H⁺ ⇌ [SnCl₂(OH)₄]²⁻ + H₂O.", "ωB97M-V": 12.0, "PBE0-D3(BJ)": 15.6, "r²SCAN-D4": 14.1, "LC-ωPBE-D3(BJ)": 15.1, "CCSD(T)": 15.0}, {"member": "n = 3", "note": "[SnCl₂(OH)₄]²⁻ + Cl⁻ + H⁺ ⇌ [SnCl₃(OH)₃]²⁻ + H₂O.", "ωB97M-V": 10.1, "PBE0-D3(BJ)": 13.5, "r²SCAN-D4": 12.0, "LC-ωPBE-D3(BJ)": 13.1, "CCSD(T)": 12.9}, {"member": "n = 4", "note": "[SnCl₃(OH)₃]²⁻ + Cl⁻ + H⁺ ⇌ [SnCl₄(OH)₂]²⁻ + H₂O.", "ωB97M-V": 9.1, "PBE0-D3(BJ)": 12.7, "r²SCAN-D4": 11.1, "LC-ωPBE-D3(BJ)": 12.3, "CCSD(T)": 12.1}], "agreement": {"margin": 0.5, "all methods": {"on_each_member's_sign": {"agree": 4, "disagree": 0}, "on_each_pair's_order": {"agree": 6, "disagree": 0}}, "PBE0-D3(BJ) against ωB97M-V": {"on_each_member's_sign": {"agree": 4, "disagree": 0}, "on_each_pair's_order": {"agree": 6, "disagree": 0}, "mean_difference": 3.52, "mean_absolute_difference_as_percent_of_the_mean_size": 32.0, "mean_absolute_difference_in_changes_between_members_as_percent_of_their_mean_size": 5.3}, "r²SCAN-D4 against ωB97M-V": {"on_each_member's_sign": {"agree": 4, "disagree": 0}, "on_each_pair's_order": {"agree": 6, "disagree": 0}, "mean_difference": 2.0, "mean_absolute_difference_as_percent_of_the_mean_size": 18.1, "mean_absolute_difference_in_changes_between_members_as_percent_of_their_mean_size": 4.5}, "LC-ωPBE-D3(BJ) against ωB97M-V": {"on_each_member's_sign": {"agree": 4, "disagree": 0}, "on_each_pair's_order": {"agree": 6, "disagree": 0}, "mean_difference": 3.08, "mean_absolute_difference_as_percent_of_the_mean_size": 27.9, "mean_absolute_difference_in_changes_between_members_as_percent_of_their_mean_size": 5.3}, "CCSD(T) against ωB97M-V": {"on_each_member's_sign": {"agree": 4, "disagree": 0}, "on_each_pair's_order": {"agree": 6, "disagree": 0}, "mean_difference": 2.88, "mean_absolute_difference_as_percent_of_the_mean_size": 26.1, "mean_absolute_difference_in_changes_between_members_as_percent_of_their_mean_size": 8.3}}}, {"quantity": "the product's shortest bond from the centre to that ligand, in Å", "methods_and_checks": ["B3LYP-D4 in C-PCM water, with no outer waters. Each species' form was chosen by ωB97M-V, allowing for outer waters, and so needn't be its lowest without them, or in another method."], "members": [{"member": "n = 1", "note": "In [SnCl(OH)₅]²⁻.", "B3LYP-D4": 2.584}, {"member": "n = 2", "note": "In [SnCl₂(OH)₄]²⁻.", "B3LYP-D4": 2.571}, {"member": "n = 3", "note": "In [SnCl₃(OH)₃]²⁻.", "B3LYP-D4": 2.519}, {"member": "n = 4", "note": "In [SnCl₄(OH)₂]²⁻.", "B3LYP-D4": 2.501}]}]}